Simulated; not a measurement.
{"step": "Nb(CH2)* → Nb* + CH2*", "face": "NbSi₂(10-12)", "about": "Part of a network of reactions for the thermal atomic layer deposition of NbSi2 on itself. The slab was cut from the crystal at rev-vdW-DF2's lattice (a = 4.810, c = 6.607 Å), and is 7.6 Å thick, with its lowest 52% of atoms held and Si outermost. In rev-vdW-DF2 it had the lowest surface energy, by only 1 to 3%, of 24 endings of 6 low-index faces that aren't polar, each in its smallest cell, at chemical potentials midway between those of the film's equilibria with its two neighbouring solids. In rev-vdW-DF2's tests of this slab with Cl, CO and an adatom, a finer k-mesh than the energies' moved an energy of adsorption by up to 0.006 eV (0.5%), a wider cell (where the site was the same) by 0.01 eV (1.0%), and more held layers by 0.03 eV (2.5%), where the percentages are of those energies' mean size.", "method": "Plane-wave PAW DFT in our DFT code. rev-vdW-DF2 made the structures and vibrations, from starts that learned potentials proposed, and r²SCAN+rVV10, optB88-vdW and RPBE are single points on those structures. optB88-vdW is close kin to rev-vdW-DF2, so their agreement shows little, and RPBE has no dispersion, so it binds large fragments too weakly. A star marks what is adsorbed. Each fragment is alone in its cell on a clean face, where a film that grows is crowded and rough. Energies are electronic, with no zero-point energy unless they say so. The slab is Nb27Si60, with its lowest 45 atoms held, in a cell of 1.53 nm² by 22.5 Å, with a dipole correction. Its k-mesh is 2×2 shifted for structures and 3×3 shifted for energies, which are extrapolated from a Gaussian smearing of 0.2 eV. Each energy had a search for lower electronic states. rev-vdW-DF2's also tested for a magnet, and the other methods have spin only where it found one. Wavenumbers are with the slab held still, so by the reduced mass the stretch of a bond to one of its atoms is too low, by up to about half where that atom is much the lighter. Reactants and products are each at their lowest found, and apart, from runs that aren't among those timed here. Atoms count as bonded within 1.22 times the sum of their covalent radii plus 0.1 Å, and hollows of different stacking aren't told apart.", "search": "The learned potential PET-MAD began 18 scans and 40 guesses with the bonds half made, and refined the lowest, which it also tried at 24 other places. Another learned potential climbed from 32 copies of the lowest tops. DFT tried 3 of the lowest paths, and a lower one may exist. Moves between sites and conformers are taken to be faster than the step. One calculator jumped between all these structures, which is the likely cause of any warning on its trajectory's energy.", "known_errors": ["Against 15 barriers of small molecules on Ru, Rh, Ir and NiAl, derived from measurements (three are those of functionals that match molecular beams, one of them RPBE), the mean absolute error was 0.41 eV (46% of the mean size) in rev-vdW-DF2, 0.50 (55%) in r²SCAN+rVV10, 0.35 (39%) in optB88-vdW and 0.16 (18%) in RPBE. On average rev-vdW-DF2 put the 7 from the gas 0.56 eV (77%) too low, the 5 splittings on the surface 0.29 eV (31%) too low and the 3 recombinations 0.28 eV (22%) too high. In rev-vdW-DF2, 29 differences between them of over 0.2 eV (0.87 on average) were 58% off, and 86% had the right sign. So rev-vdW-DF2 missed our pass mark (0.2 eV and 25%, with differences under 50% off and 85% right in sign). RPBE met it. Trends between faces are barely tested. No measured case had a halogen, a precursor or a large ligand, or was on Mo or a silicide.", "In all 26 whole reactions that were checked against tabulated enthalpies (of metal halides, carbonyls and RuO₄), all four methods put the way from the gaseous precursor to the film too far uphill, by a mean 1.6 to 1.9 eV a molecule (47% to 57% of the mean size). Their spread doesn't show this error, and how it's shared among the steps is unknown.", "A random 162 steps were searched again on PET-MAD alone, about three times as hard and from another seed. In rev-vdW-DF2 its top was over 0.1 eV lower (about 14% of a typical barrier) in 24, and that much higher in 11. Only 10 of the lower ones were converged saddles that lead to the products, and those were at most 0.5 eV lower.", "As a test of the program alone, VASP made r²SCAN+rVV10 single points on the same structures for 1099 steps of smaller fragments without spin. Its barriers differed from our DFT code's by a mean 0.004 eV (0.6% of their mean size), and by at most 0.03."], "outcome": "The top is a saddle that was converged on DFT's forces, with a negative curvature along its mode. DFT relaxations from its two sides gave the structures before and after it. Those could stop at 0.05 eV/Å, so either may be a shelf and no true minimum.", "top_above_the_reactants_eV": {"rev-vdW-DF2": 0.77, "r²SCAN+rVV10": 0.87, "optB88-vdW": 0.74, "RPBE": 0.81, "range": "0.13 eV, 16% of their mean size (0.13 eV without RPBE)"}, "reaction_energy_eV": {"rev-vdW-DF2": -0.01, "r²SCAN+rVV10": -0.15, "optB88-vdW": 0.01, "RPBE": 0.08, "range": "0.23 eV, of values near zero (0.16 eV without RPBE)", "signs": "differ, but only by RPBE's"}, "rates": {"about": "By transition-state theory, at kT/h over the highest in free energy of the top and the two sides, with no tunnelling, diffusion or count of equivalent paths. Where two fragments meet, a constant is per site, and is to be multiplied by both coverages. The adsorbate's atoms vibrate harmonically on a rigid slab, with imaginary modes and those under 50 cm⁻¹ raised to that, which understates the entropy of what is loosely bound.", "°C": [200, 300, 400], "forward": {"rev-vdW-DF2_zero_point_change_to_the_top_eV": -0.03, "rev-vdW-DF2_prefactor_over_the_top_at_300_°C_per_s": "6.6e+12", "log10_rate_constant_per_s": {"rev-vdW-DF2": [4.9, 6.3, 7.3], "r²SCAN+rVV10": [3.8, 5.4, 6.5], "optB88-vdW": [5.2, 6.6, 7.5], "RPBE": [4.5, 6.0, 7.0], "range": [1.4, 1.2, 1.0], "range_without_RPBE": [1.4, 1.2, 1.0]}}, "backward": {"rev-vdW-DF2_zero_point_change_to_the_top_eV": -0.05, "rev-vdW-DF2_prefactor_over_the_top_at_300_°C_per_s": "1.3e+13", "log10_rate_constant_per_s": {"rev-vdW-DF2": [5.3, 6.7, 7.7], "r²SCAN+rVV10": [2.6, 4.5, 5.8], "optB88-vdW": [5.7, 7.1, 8.0], "RPBE": [5.8, 7.1, 8.0], "range": [3.2, 2.6, 2.2], "range_without_RPBE": [3.1, 2.6, 2.2]}}}, "in_rev-vdW-DF2": {"apart": {"Nb(CH2)*": "Nb to 2 Nb and 4 Si; C to 1 Nb and 1 Si", "Nb*": "Nb to 3 Nb and 6 Si", "CH2*": "C to 1 Nb and 2 Si; H to 1 Nb"}, "along_the_path": {"before": {"eV_against_the_top_on_the_structures_mesh": -0.58, "parting_Nb1–C2_Å": 2.26, "bonded": "Nb to 2 Nb and 5 Si; C to 1 Nb and 1 Si; H to 1 Nb"}, "top": {"eV_against_the_top_on_the_structures_mesh": 0.0, "parting_Nb1–C2_Å": 2.88, "bonded": "Nb to 2 Nb and 5 Si; C to 1 Nb and 1 Si"}, "after": {"eV_against_the_top_on_the_structures_mesh": -0.67, "parting_Nb1–C2_Å": 4.02, "bonded": "Nb to 3 Nb and 5 Si; C to 1 Nb and 1 Si"}}, "at_the_top": {"bonds_to_the_slab_Å": {"Nb1–Si(s)": [2.35, 2.59, 2.62, 2.75, 2.85], "Nb1–Nb(s)": [2.93, 3.51], "C2–Si(s)": [1.85], "C2–Nb(s)": [2.31]}, "own_bonds_Å": {"C2–H3": 1.12, "C2–H4": 1.1}, "bader_charge_e": -0.42, "bader_charges_e": {"Nb1": 0.72, "C2": -1.16, "H3": -0.05, "H4": 0.06}, "work_function_eV": {"clean": 4.98, "with_it": 4.64}, "d_band_centre_of_the_bonded_atoms_when_clean_eV": 0.64, "largest_move_of_a_slab_atom_Å": 0.62, "wavenumbers_cm-1": "82i 124 142 201 358 398 565 612 694 1338 2737 2989", "structure_Å": "Nb1 0.00 0.00 0.41; C2 -0.53 2.69 1.30; H3 -0.02 1.93 1.94; H4 -0.79 3.52 1.98; Si(s) -0.32 0.98 -1.70; Nb(s) 0.60 3.30 -0.63; Nb(s) -2.69 -0.19 -0.75; Si(s) 2.20 -1.04 -0.47; Si(s) 2.30 1.42 -0.07; Si(s) -1.29 -2.25 0.07; Si(s) -1.92 2.10 0.23"}}, "notes_on_the_results": {"doubts": ["Nb* moves an atom of the slab by 0.81 Å, so it doesn't simply lie on the face as that was cut."]}, "run_times": ["a search for a fragment's poses with the learned potential PET-MAD (91 atoms): 160 s on 16 vCPUs (AMD EPYC).", "a search for a step's saddles with the learned potential PET-MAD (91 atoms): 722 s on 16 vCPUs (Intel Xeon).", "rev-vdW-DF2 search for a saddle and its ends in our DFT code, with the learned potential PET-MAD choosing the steps, 2 runs (91 atoms): 444 to 562 s each on 16 vCPUs (AMD EPYC).", "rev-vdW-DF2 relaxation of a slab in our DFT code (87 atoms): 33 s on 16 vCPUs (AMD EPYC).", "rev-vdW-DF2 single point on a slab in our DFT code, with a search for lower electronic states, 3 runs (87 to 91 atoms): 16 to 205 s each on 16 vCPUs (AMD EPYC).", "r²SCAN+rVV10 single point on a slab in our DFT code, with a search for lower electronic states, 2 runs (87 to 91 atoms): 126 to 236 s each on 16 vCPUs (AMD EPYC, Intel Xeon).", "optB88-vdW single point on a slab in our DFT code, with a search for lower electronic states, 2 runs (87 to 91 atoms): 36 to 48 s each on 16 vCPUs (AMD EPYC).", "RPBE single point on a slab in our DFT code, with a search for lower electronic states, 2 runs (87 to 91 atoms): 31 to 64 s each on 16 vCPUs (AMD EPYC, Intel Xeon).", "searches for saddles and their ends with a learned potential, and not DFT (91 atoms): 35 s on one shared H100.", "rev-vdW-DF2 force constants of an adsorbate by finite differences in our DFT code (91 atoms): 293 s on 16 vCPUs (AMD EPYC)."]}